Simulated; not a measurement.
{"formula": "AgCd2InSe4", "space_group": "I-42m", "property": "infrared spectrum", "method": {"name": "r²SCAN+rVV10, from the harmonic vibrations at Γ and the Born charges, with the response to a field in r²SCAN", "program": "dft", "known_error": "In our tests of r²SCAN on 200 measured infrared and Raman lines of 41 crystals, half of the frequencies were within 1.6% and nine in ten within 7%, soft ones worst, but no intensity was compared with a measurement."}, "notes": ["By symmetry, the optical modes are 2A1 + 2B1, seen in Raman spectra alone; 4B2 + 6E, seen in both Raman and infrared spectra; and A2, seen in neither.", "The lines are at their harmonic, transverse frequencies. Stability away from Γ wasn't calculated. Only some are described one by one, mostly the strongest. Intensities are areas, averaged over directions and for a mole of the formula as it's written. A relative one has the largest as 100. Brackets give the direction of the field that is absorbed. Only the main shares of the kinetic energy are given. A line with no motion named may still stretch bonds.", "The remaining notes are on the crystal's structure and ground state.", "r²SCAN+rVV10 puts Cu's and Ag's filled d levels too high, so such a compound's gap is typically 0.6 to 1.1 eV too narrow, and can close."], "caution": "Some of these results are doubtful; see the notes after them.", "values": {"infrared_active_lines": 10, "strongest_line_cm-1": null}, "structure": {"cell": {"a": 6.115, "c": 11.983}, "sites": [["Ag", "2a", 0, 0, 0], ["Cd", "4d", 0, 0.5, 0.25], ["In", "2b", 0, 0, 0.5], ["Se", "8i", 0.2468, 0.2468, 0.3769]], "relaxed_in": "r²SCAN+rVV10", "starting_structure": "a calculated one from the Alexandria database"}, "ground_state": {"method": "r²SCAN+rVV10", "program": "dft", "energy_above_hull_meV_per_atom": 1, "magnetic_order": "none"}, "notes_on_the_results": {"notes": ["The response to a field didn't converge with the k-points. The DFT code puts the error of ε∞ at 0.53. So the spectrum's numbers are only as calculated, and none but the number of lines counts as a value.", "Of the other modes, the infrared spectrum allows those at 47 and 60 cm⁻¹, and forbids those at 48, 157, 167, 187 and 194 cm⁻¹.", "The second strongest line, at 170 cm⁻¹, is 96% as strong as the strongest, so a small error could make them change places.", "The Born charges, as means over directions and each element's atoms, are 1.23 for Ag, 2.27 for Cd, 2.81 for In and −2.15 for Se.", "The highest longitudinal wave lies at 224 cm⁻¹."]}, "run_times": {"this_property": ["r²SCAN+rVV10 finite-difference Γ-point phonons with their ground state (8 atoms, 200 k-points): 5.2 min on 16 vCPUs (AMD EPYC).", "r²SCAN DFPT permittivity and Born charges with their ground state (8 atoms, 200 k-points, 800-point k-mesh for the field's response in a reduced basis): 7.1 min on 16 vCPUs (AMD EPYC).", "r²SCAN DFPT permittivity and Born charges with their ground state (8 atoms, 800 k-points, 1,920-point k-mesh for the field's response in a reduced basis): 17 min on 32 vCPUs (Intel Xeon).", "Together these used 13 vCPU-hours."]}}